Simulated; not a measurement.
{"formula": "ZrNBr", "space_group": "R-3m", "property": "point defect", "of": {"defect": "Br vacancy"}, "method": {"name": "DD-RSH-CAM supercell at one k-point, with the atoms held where r²SCAN+rVV10 left them after a search in PBEsol, and corrected for its size", "program": "VASP 6.6.1, with our DFT code for the band gap and the permittivities, and pydefect 0.10.1 for the correction", "known_error": "Seven anion vacancies' levels were 0.2 eV from measured ones on average."}, "notes": ["Charges from +1 to −1 were calculated, in a supercell of 48 atoms whose images lie 9.6 Å apart. There, at one mean-value k-point, away from Γ, VASP relaxed five defect structures with PBEsol, and then, with r²SCAN+rVV10, the best at each charge that the defect held. A relaxation stops, often at its first step in the second functional, once it is predicted to gain under 4 meV more in the first or 8 meV in the second, and that gain is counted. One that runs out of steps may have up to 50 meV left. The size correction (after Kumagai and Oba) uses a static permittivity of 5.9 to 14.4 by axis.", "A shallow level's depth isn't the hybrid's own, since the model takes its mass and permittivity from the study in r²SCAN.", "The remaining notes are on the crystal's structure and ground state.", "The gap in r²SCAN+rVV10 is typically 20 to 30% too narrow, by our tests."], "caution": "Some of these results are doubtful; see the notes after them.", "values": {"host_band_gap_eV": 2.9, "stable_charges": [1, 0], "transition_levels": [{"charges": "+1/0", "above_valence_band_eV": 2.8, "below_conduction_band_eV": 0.1, "kind": "shallow donor"}]}, "structure": {"cell": {"a": 3.641, "c": 29.342}, "sites": [["Zr", "6c", 0, 0, 0.1224], ["N", "6c", 0, 0, 0.1961], ["Br", "6c", 0, 0, 0.3884]], "relaxed_in": "r²SCAN+rVV10", "starting_structure": "a calculated one from the Materials Project"}, "ground_state": {"method": "r²SCAN+rVV10", "program": "our DFT code", "energy_above_hull_meV_per_atom": 0, "magnetic_order": "none"}, "notes_on_the_results": {"notes": ["VASP then ran DD-RSH-CAM on two of the defect's structures and on the perfect cell, with the atoms held. Those are the states that were stable in r²SCAN or might become so, and the hybrid hasn't tested any other charge. The valence-band top is the perfect cell's highest level, moved by r²SCAN's step from its k-point to the true top, and the gap of 2.9 eV is DD-RSH-CAM's by our DFT code. DD-RSH-CAM's share of exact exchange falls from 100% at short range to 18% at long range, which is the inverse of the crystal's electronic permittivity, and is half way between at 0.4 Å. Where a band edge is made of d levels whose shell isn't full, DD-RSH-CAM's gap can be far too wide: by 1 to 3 eV in the monoxides from MnO to NiO (Liu et al., 2020, J. Phys.: Condens. Matter 32, 015502). In our tests it is 0.7 eV too wide in TiO₂, whose shell is empty, and in LiCoO₂, whose cobalt has no moment, it is 6.5 eV where HSE06 gives 4.2.", "As the Fermi level rises through the gap, the defect's charge goes from +1 to 0. (+1/0) is shallow: no deeper state of its electron was found, and a hydrogen-like model with a calculated band mass of 0.81 free-electron masses binds it by roughly 0.097 eV. No negative state was found to be stable in the gap.", "Counting from the valence-band top, the study from r²SCAN+rVV10's energies, in HSE06's gap of 2.4 eV, has (+1/0) shallow, about 0.097 eV from the conduction-band bottom by a hydrogen-like model.", "At a charge of +1, its 3 nearest Zr (at first 2.89 Å away) move about 0.1 Å outwards, and its 3 nearest N (at first 3.20 Å away) move about 0.1 Å inwards.", "In DD-RSH-CAM some of the charge is in a band at a charge of 0, so that state is left out.", "These further numbers aren't settled. A state at a charge of 0 isn't counted, since some of the charge is in a band. If it is counted, then by DD-RSH-CAM's own states, at +1 and 0, (+1/0) lies 0.42 eV below the conduction-band bottom. The energy of so spread an electron depends on the cell. At its one k-point, the perfect crystal's lowest empty level lies 0.15 eV above the conduction-band bottom, and the electron gains up to 0.33 eV by exchange with itself."]}, "run_times": {"this_property": ["Our DFT code, r²SCAN DFPT permittivity and Born charges with their ground state (6 atoms, 169 k-points, further k-points of its own for the field's response): 21 s on 4 vCPUs (AMD EPYC).", "Our DFT code, RPA@r²SCAN dielectric matrix at one q-point with its ground state (6 atoms, 16 k-points, 1,008 empty bands, 150 eV screening cutoff): 12 s on 16 vCPUs (AMD EPYC).", "Our DFT code, DD-RSH-CAM single point (6 atoms, 100 k-points): 24 s on 16 vCPUs (AMD EPYC).", "Our DFT code, DD-RSH-CAM's screened stand-in single point with band energies (6 atoms, 100 k-points, bands at 1 k-point): 21 s on 16 vCPUs (AMD EPYC).", "Our DFT code, r²SCAN single point, 2 runs (6 atoms): 6 s (100 k-points) and 9 s (432 k-points) on 4 vCPUs (AMD EPYC).", "Our DFT code, r²SCAN single point with band energies, 2 runs (6 atoms, 100 k-points): 7 s (bands at 33 k-points) and 8 s (bands at 81 k-points) on 4 vCPUs (AMD EPYC).", "Our DFT code, HSE06 single point with band energies (6 atoms, 100 k-points, bands at 1 k-point): 21 s on 16 vCPUs (AMD EPYC).", "Our DFT code, r²SCAN single point with band energies (6 atoms, 169 k-points, bands at 4 k-points): 6 s on 4 vCPUs (AMD EPYC).", "Our DFT code, r²SCAN DFPT Γ-point phonons, permittivity and Born charges with their ground state (6 atoms, 169 k-points, further k-points of its own for the field's response): 14 s on 16 vCPUs (AMD EPYC).", "pydefect, finite-size charge corrections, 5 runs: 2 to 3 s each on 4 vCPUs (AMD EPYC), summing to 14 s.", "Its runs, timed or not, include those on the perfect crystal, and the semilocal search for the defect's structures."]}}